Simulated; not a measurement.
{"formula": "Y2Sc4Ge3O2", "space_group": "I4/mmm", "property": "relaxed structure and formation energy", "method": {"name": "r²SCAN", "program": "our DFT code", "known_error": "On alloys and other crystals with few anions or none in our tests, it missed measured formation enthalpies by 0.05 eV per atom and volumes by 1.5% on average. Its competing phases and elements may have used any of our builds. Put on one zero, their energies agreed within 0.13 meV per atom in nine of ten, but about one magnetic run in fifty ended in another state."}, "notes": ["A learned potential took the relaxation's first steps, and DFT finished it. No distortion of lower symmetry was looked for, except any that an order of spins or orbitals brings, so the crystal may be unstable against one.", "The hull is built from a list of measured and predicted phases of these elements, in the same method. Most of those were relaxed by a learned potential and then loosely by DFT, which in a few left the potential's cell as it was.", "In our tests the cohesive energies of 22 transition metals missed by 0.4 eV per atom on average, and a compound carries its elements' errors in proportion.", "The states at the Fermi level are averaged over about 0.1 eV.", "A label such as Ge1 counts that element's sites, in the structure's order.", "Our list of phases has no other structure of this formula, so none was compared."], "caution": "Some of these results are doubtful; see the notes after them.", "structure": {"cell": {"a": 4.258, "c": 22.874}, "sites": [["Y", "4e", 0, 0, 0.3046], ["Sc", "8g", 0, 0.5, 0.0788], ["Ge", "2a", 0, 0, 0], ["Ge", "4e", 0, 0, 0.1713], ["O", "4e", 0, 0, 0.4096]], "relaxed_in": "r²SCAN", "before_relaxation": {"source": "a calculated one from the Alexandria database", "space_group": "I4/mmm", "cell": {"a": 4.275, "c": 23.012}, "sites": [["Y", "4e", 0, 0, 0.3044], ["Sc", "8g", 0, 0.5, 0.0789], ["Ge", "2a", 0, 0, 0], ["Ge", "4e", 0, 0, 0.1719], ["O", "4e", 0, 0, 0.4098]]}}, "values": {"formation_energy_eV_per_atom": -1.832, "energy_above_hull_meV_per_atom": 9, "cohesive_energy_eV_per_atom": 5.62, "band_gap_eV": 0.0, "states_at_fermi_level_per_eV_per_atom": 0.47, "unenhanced_sommerfeld_coefficient_mJ_per_K2_per_mol_of_atoms": 1.1, "density_g_per_cm3": 4.87, "volume_Å3_per_atom": 18.85, "magnetic_order": "ferromagnetic", "kind_of_order_is_decided_in_this_method": false, "net_moment_μB_per_formula_unit": 0.84, "dimensions_of_bonding": 3, "is_polar": false, "nearest_neighbours_Å": {"Sc–O": 2.15, "Y–O": 2.4, "Sc–Ge": 2.79}, "neighbours": {"Y": "1 O at 2.40 Å, 5 Ge (1 at 3.05 and 4 at 3.06 Å) and 4 Sc at 3.41 Å", "Sc": "2 O at 2.15 Å (166° apart), 4 Ge (2 at 2.79 and 2 at 3.00 Å), 5 Sc (4 at 3.01 and 1 at 3.61 Å) and 2 Y at 3.41 Å", "Ge1": "8 Sc at 2.79 Å [cube]", "Ge2": "4 Sc at 3.00 Å and 5 Y (1 at 3.05 and 4 at 3.06 Å)", "O": "4 Sc at 2.15 Å and 1 Y at 2.40 Å [OSc₄Y square pyramid]"}, "shortest_distances_of_other_pairs_Å": {"Y–Y": 3.91, "Ge–Ge": 3.92}, "lowest_mixture_of_other_formulas": [{"formula": "Y2Sc2Ge2O", "space_group": "I4/mmm", "share_of_atoms": 0.579, "formation_energy_eV_per_atom": -1.649, "structure_is_by_analogy": true}, {"formula": "Sc5Ge3O", "space_group": "P6_3/mcm", "share_of_atoms": 0.223, "formation_energy_eV_per_atom": -1.495, "structure_is_by_analogy": true}, {"formula": "Sc2O3", "space_group": "Ia-3", "share_of_atoms": 0.124, "formation_energy_eV_per_atom": -3.857, "structure_is_from": "the Materials Project"}, {"formula": "Y2Sc3Ge4", "space_group": "P2_1/c", "share_of_atoms": 0.074, "formation_energy_eV_per_atom": -1.011, "structure_is_by_analogy": true}], "energy_above_that_mixture_meV_per_atom": 9}, "repeats": [{"of": "relaxation and ground state", "report": ["VASP relaxed Y₂Sc₄Ge₃O₂ again in r²SCAN, from our DFT code's structure but with its own starting spins, with VASP's own PAW files and energies of the elements. Our DFT code's values are in brackets.", "It has space group I4/mmm, with a = 4.255 Å (4.258 Å), c = 22.887 Å (22.874 Å), and no atom shifted by more than 0.002 Å within the cell.", "Formation energy: −1.837 eV per atom (−1.832).", "Volume: 18.84 Å³ per atom (18.85).", "Gap: 0.00 eV (0.00).", "Net moment: 0.96 μB per formula unit (0.84).", "Largest site moment: 0.07 μB (0.06).", "Magnetism: undecided, since no order with opposed spins was tried. The results here are for parallel spins, which make it ferromagnetic, with a net moment of 0.96 μB per formula unit (μ₀M = 0.054 T). The pairs that O bridges at over 140° are Sc–O–Sc at 4.26 Å (166°). The moments within atomic spheres, whose radii are about 0.4 of each atom's shortest bond and so grow with it, are Y 0.07, Sc 0.05 μB. DFT often gives a metal weak moments that the real one lacks, so these may not be real.", "This is the lowest state found from two collinear starts. On the structure relaxed from parallel spins, rougher runs with fewer k-points give the states these energies in meV per Y or Sc atom: parallel, 0; no moments, +0.9. With each relaxed and with the full k-points, the best other state lies 1.2 meV per Y or Sc atom higher."], "run_times": {"this_calculation": ["The learned potential PET-OMat, finite-difference Hessian to precondition DFT's relaxation, 2 runs (11 atoms): 10 s each on 4 vCPUs (AMD EPYC)."]}}], "notes_on_the_results": {"notes": ["The formation energy is relative to hcp Y (ferromagnetic in r²SCAN, unlike the real metal; the moments lower that metal by about 40 meV per Y atom), hcp Sc (ferromagnetic in r²SCAN, unlike the real metal; the moments lower that metal by about 40 meV per Sc atom), diamond Ge and O₂ molecules.", "The magnetic order is undecided, since no order with opposed spins was tried. DFT often gives a metal weak moments that the real one lacks, so this one's may not be real."]}, "run_times": {"relaxation_and_ground_state": ["The learned potential PET-MAD, first guess at the structure, which DFT may not use (11 atoms): 16 s on 4 vCPUs (AMD EPYC).", "Our DFT code, r²SCAN single point, 5 runs (11 atoms): from 9 s (144 k-points, light settings) to 19 s (512 k-points) on 4 vCPUs (AMD EPYC), summing to 70 s.", "Our DFT code, r²SCAN single point (11 atoms, 512 k-points, spin-polarised): 17 s on 16 vCPUs (AMD EPYC).", "Our DFT code, r²SCAN relaxation, 2 runs (11 atoms, 243 k-points): 14 s (4 steps) and 15 s (spin-polarised, 5 steps) on 16 vCPUs (AMD EPYC).", "Our DFT code, r²SCAN single point with band energies (11 atoms, 512 k-points, bands at 106 k-points, spin-polarised): 21 s on 16 vCPUs (AMD EPYC).", "Together these used 24 vCPU-minutes."]}}